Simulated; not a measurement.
{"material": "amorphous SiO₂/largely crystalline HfO₂ with an oxide layer of 75% Nd and 25% Sr", "family": "dipole layers between amorphous silica and largely crystalline hafnia", "design": {"dopant": "Nd", "codopant": "Sr", "share": 25}, "added_cations_1e14_per_cm2": {"Nd": 5.44, "Sr": 1.81}, "method": "Learned potentials made this structure. NEP89 quenched the two films, and PET-MAD relaxed them, and then, with every mass set to 25 u, melted the middle of the stack at 5000 K, held it at 3200 K for 4.5 ps, cooled it to 1400 K in 9 ps and then to 100 K, and relaxed it. r²SCAN in our DFT code at 500 eV (PAW, Γ point, dipole correction) then relaxed it for up to 12 steps, towards 0.12 eV/Å. Atoms tagged 0 stayed where the potentials put them, and those tagged 2 moved as one body. The undoped stacks' and crystalline oxides' values were calculated beforehand in our DFT code, with the same PAW files. A threshold shift is the vacuum step of a blank, which is the same stack with a layer of HfO₂, less this stack's. The learned potential is poor for open 4f shells, so it melted La in place of Nd, and only the DFT relaxation tells the two apart. There Nd is trivalent, with its 4f electrons held in the core, so their levels are left out of the gap.", "check_against_measurements": "This method missed its check: for six elements, differences between mean shifts were 0.32 V off, where 0.25 was allowed and predicting no change gives 0.44. That supports a large change's direction, and not its size. The other quantities are unchecked. No measured shift was compared for Nd. Measured with Sr alone, in other stacks: the most negative of five caps of unknown dose (Kirsch et al., Applied Physics Letters, 2008), whose shifts were 0.25 to 0.6 V in size (Sivasubramani et al., VLSI Symposium 2007).", "limits": "There is no silicon channel, gate metal or fixed charge, and the layer was put at the interface by hand. The potentials have no explicit long-range electrostatics. PET-MAD's energies favour large dipoles more than r²SCAN's do, so it probably exaggerates differences between layers. The slab's free faces can set its gap. The melt's height is fixed by an assumed volume for each oxide, which the added thickness mostly repeats.", "note": "This is one small glass. Its step scatters from glass to glass by 0.6 to 1.2 V, depending on the layer, so only the mean of many is a prediction. A state's shares are as our DFT code divides it among the atoms, and another division would give other shares.", "caution": "Some of these results are doubtful; see the notes after them.", "zero_of_the_shifts": "The blank only adds HfO₂ to HfO₂, which should shift nothing, yet its vacuum step lies 0.26 ± 0.05 V from that of the stack with no layer, for an unknown cause. So the zero of these shifts is unsure by about that much, and those from the blank were mostly more negative than the measured ones.", "threshold_shift_of_all_cells_V": {"mean": -0.916, "standard_error": 0.079, "cells": 127, "mean_from_the_stack_with_no_layer": -0.652}, "r2SCAN": {"vacuum_step_hafnia_less_silica_eV": -0.604, "slab_gap_eV": 3.747, "highest_filled_state_shares": {"Si": 0.0, "O": 0.96, "Hf": 0.02, "Nd": 0.01, "Sr": 0.01}, "lowest_empty_state_shares": {"Si": 0.0, "O": 0.46, "Hf": 0.54, "Nd": 0.0, "Sr": 0.0}, "threshold_shift_V": -0.936, "largest_force_left_eV_per_angstrom": 0.103, "dopants": {"Nd": {"effective_coordination_number": 5.29, "oxygen_bond_angstrom": 2.383, "share_of_its_oxygens_on_Si": 0.56, "share_of_its_oxygens_on_Hf": 0.41}, "Sr": {"effective_coordination_number": 6.01, "oxygen_bond_angstrom": 2.613, "share_of_its_oxygens_on_Si": 0.75, "share_of_its_oxygens_on_Hf": 0.33}}, "Si_O_Si_bridges": 42, "oxygens_on_one_Si": 12, "O_O_bonds": 0}, "structure_from_the_learned_potentials": {"cell_angstrom": [10.5, 10.5, 30.0], "elements": "Si O Si O O O O Si Si Si O Si Si O O O O O Si O O O Si Si O O Si O O Si Si O Si O O O O O Si O O Si O O O O O Si Si O O O O Si Si O O O O O O Si Si O O O O Si O Si O O O Hf Hf O Hf Hf O Hf Hf O O O O O O O O O Hf Hf Hf O O O O O O O Hf Hf Hf Hf O O O O Hf O O O Hf O O Hf O O O O O Hf O O O O O Hf O O O O Hf O Hf Hf Hf Hf O O O O O Hf O O O O O O O Nd O Sr Nd Nd O O Nd Nd Sr O Nd", "tags": "1111100100001101100111010101011000010011100001010010110000011100101110112221112112112111112221111212111212121111121222121121221211121111121112211111111111111111111", "positions_angstrom": [[6.51, 6.748, 9.972], [5.086, 5.436, 14.215], [1.309, 3.847, 10.959], [5.324, 1.927, 10.539], [7.138, 0.262, 9.938], [4.228, 0.771, 6.255], [3.615, 0.023, 8.609], [10.16, 6.21, 10.376], [8.544, 1.323, 6.371], [1.654, 8.799, 6.875], [7.317, 7.693, 6.352], [6.32, 3.353, 6.407], [8.431, 7.901, 11.896], [7.34, 3.37, 10.172], [10.498, 6.438, 8.796], [6.421, 5.566, 11.112], [9.838, 7.635, 11.069], [3.289, 8.769, 6.706], [4.272, 9.977, 7.224], [7.243, 7.958, 10.727], [2.71, 0.772, 16.163], [3.824, 6.323, 16.341], [1.027, 1.058, 6.086], [5.935, 3.015, 9.459], [3.034, 5.487, 8.272], [0.546, 6.743, 14.083], [7.544, 6.204, 6.995], [0.793, 5.378, 11.152], [8.376, 9.32, 8.235], [1.683, 7.871, 14.195], [7.688, 4.493, 11.33], [3.107, 3.1, 7.381], [0.102, 6.146, 7.216], [7.594, 2.522, 5.822], [7.888, 10.376, 5.955], [7.328, 1.157, 12.316], [9.104, 5.886, 6.688], [1.35, 9.315, 8.417], [0.26, 1.143, 11.024], [9.77, 0.247, 10.121], [2.371, 3.464, 12.082], [2.081, 4.222, 7.916], [1.308, 1.248, 7.692], [0.946, 4.78, 6.909], [2.177, 1.953, 5.308], [0.083, 2.735, 11.014], [8.712, 1.345, 8.015], [6.175, 0.642, 11.205], [7.343, 9.203, 6.955], [6.665, 4.953, 6.414], [5.133, 10.124, 11.854], [1.139, 9.95, 5.828], [3.125, 7.048, 13.946], [3.997, 5.636, 9.571], [8.544, 0.18, 9.139], [5.803, 9.532, 7.347], [6.145, 2.661, 7.885], [0.892, 7.412, 6.567], [7.179, 6.339, 8.574], [8.874, 5.278, 10.583], [1.632, 3.684, 9.361], [8.65, 0.396, 12.931], [2.012, 0.276, 8.803], [4.918, 3.121, 5.57], [1.711, 0.67, 10.363], [10.025, 1.533, 5.726], [10.248, 0.749, 12.526], [4.493, 6.764, 14.913], [4.866, 4.235, 9.555], [3.613, 2.255, 6.081], [4.959, 7.011, 9.488], [8.49, 9.363, 12.548], [2.032, 9.676, 22.843], [9.038, 8.005, 23.973], [0.299, 5.568, 22.365], [3.634, 8.986, 20.304], [9.033, 2.672, 21.73], [0.247, 0.207, 19.525], [9.048, 4.579, 22.87], [7.21, 5.76, 18.3], [5.499, 7.961, 20.2], [7.289, 6.76, 24.101], [7.698, 3.994, 12.84], [9.297, 7.15, 18.574], [5.536, 1.613, 23.548], [8.725, 4.449, 18.69], [5.621, 9.884, 18.826], [0.063, 1.038, 17.578], [5.518, 1.746, 19.888], [7.335, 1.164, 21.584], [3.779, 0.277, 23.38], [7.28, 0.277, 23.392], [5.536, 8.013, 23.967], [0.934, 2.697, 15.625], [3.77, 3.627, 21.321], [2.252, 1.192, 19.174], [0.544, 3.438, 18.384], [3.791, 9.199, 24.683], [7.576, 1.333, 17.722], [9.039, 1.609, 23.563], [0.099, 5.328, 18.623], [1.936, 2.27, 17.293], [4.02, 0.404, 19.658], [3.799, 5.572, 22.363], [3.834, 6.298, 20.324], [2.038, 1.613, 23.545], [7.166, 9.036, 20.647], [2.027, 7.106, 22.166], [9.139, 2.607, 17.745], [3.663, 1.086, 21.546], [8.52, 3.522, 16.069], [0.286, 8.921, 20.77], [2.028, 2.696, 21.85], [5.549, 4.585, 22.86], [7.296, 3.684, 21.324], [0.278, 0.275, 23.39], [5.529, 7.105, 22.161], [3.788, 6.758, 24.104], [1.89, 9.19, 13.265], [0.284, 9.195, 24.692], [7.512, 6.514, 16.476], [7.287, 0.516, 19.552], [7.278, 9.198, 24.692], [1.644, 8.507, 15.711], [2.048, 4.583, 22.862], [0.289, 6.754, 24.11], [7.274, 6.421, 20.356], [7.304, 5.569, 22.363], [0.313, 3.648, 21.33], [0.118, 5.938, 16.675], [8.959, 9.805, 19.145], [5.538, 9.678, 22.831], [0.28, 7.973, 17.102], [0.328, 6.231, 20.47], [3.956, 5.559, 18.172], [8.947, 8.067, 20.336], [5.567, 2.695, 21.747], [2.035, 8.008, 23.972], [9.426, 9.003, 16.195], [9.108, 1.818, 19.816], [0.463, 1.101, 21.5], [9.042, 7.102, 22.165], [9.032, 9.672, 22.846], [1.923, 7.752, 20.131], [1.224, 9.082, 18.54], [8.682, 0.76, 14.485], [5.269, 8.173, 15.003], [8.137, 6.855, 13.035], [5.6, 7.197, 18.388], [4.832, 2.244, 13.858], [3.03, 3.936, 17.427], [4.583, 4.031, 12.431], [5.677, 4.569, 18.225], [3.473, 8.283, 11.535], [0.46, 0.347, 15.199], [6.966, 8.962, 16.53], [3.413, 5.835, 11.029], [6.01, 0.25, 15.554], [6.875, 2.291, 14.963], [4.141, 0.074, 14.42], [1.947, 4.865, 15.18], [1.926, 6.511, 18.51], [8.828, 5.656, 14.791]]}, "structure_after_r2SCAN": {"cell_angstrom": [10.5, 10.5, 30.0], "elements": "Si O Si O O O O Si Si Si O Si Si O O O O O Si O O O Si Si O O Si O O Si Si O Si O O O O O Si O O Si O O O O O Si Si O O O O Si Si O O O O O O Si Si O O O O Si O Si O O O Hf Hf O Hf Hf O Hf Hf O O O O O O O O O Hf Hf Hf O O O O O O O Hf Hf Hf Hf O O O O Hf O O O Hf O O Hf O O O O O Hf O O O O O Hf O O O O Hf O Hf Hf Hf Hf O O O O O Hf O O O O O O O Nd O Sr Nd Nd O O Nd Nd Sr O Nd", "tags": "1111100100001101100111010101011000010011100001010010110000011100101110112221112112112111112221111212111212121111121222121121221211121111121112211111111111111111111", "positions_angstrom": [[6.493, 6.769, 9.956], [4.875, 5.409, 13.922], [1.301, 3.882, 10.956], [5.308, 1.945, 10.499], [7.125, 0.278, 9.9], [4.228, 0.771, 6.255], [3.615, 0.023, 8.609], [10.134, 6.246, 10.365], [8.544, 1.323, 6.371], [1.654, 8.799, 6.875], [7.317, 7.693, 6.352], [6.32, 3.353, 6.407], [8.388, 7.96, 11.844], [7.33, 3.391, 10.162], [10.498, 6.438, 8.796], [6.402, 5.578, 11.082], [9.791, 7.686, 11.009], [3.289, 8.769, 6.706], [4.272, 9.977, 7.224], [7.198, 8.013, 10.672], [2.75, 0.817, 15.771], [3.79, 6.478, 15.992], [1.027, 1.058, 6.086], [5.94, 3.034, 9.443], [3.034, 5.487, 8.272], [0.593, 6.833, 13.763], [7.544, 6.204, 6.995], [0.754, 5.401, 11.15], [8.376, 9.32, 8.235], [1.687, 8.0, 13.854], [7.692, 4.534, 11.3], [3.107, 3.1, 7.381], [0.102, 6.146, 7.216], [7.594, 2.522, 5.822], [7.888, 10.376, 5.955], [7.316, 1.212, 12.25], [9.104, 5.886, 6.688], [1.35, 9.315, 8.417], [0.267, 1.16, 11.003], [9.786, 0.258, 10.097], [2.34, 3.532, 12.118], [2.081, 4.222, 7.916], [1.308, 1.248, 7.692], [0.946, 4.78, 6.909], [2.177, 1.953, 5.308], [0.088, 2.753, 11.002], [8.712, 1.345, 8.015], [6.173, 0.676, 11.164], [7.343, 9.203, 6.955], [6.665, 4.953, 6.414], [5.13, 10.14, 11.774], [1.139, 9.95, 5.828], [3.168, 7.271, 13.594], [3.997, 5.64, 9.555], [8.544, 0.18, 9.139], [5.803, 9.532, 7.347], [6.145, 2.661, 7.885], [0.892, 7.412, 6.567], [7.179, 6.339, 8.574], [8.857, 5.299, 10.513], [1.65, 3.688, 9.368], [8.618, 0.456, 12.893], [2.012, 0.276, 8.803], [4.918, 3.121, 5.57], [1.724, 0.706, 10.348], [10.025, 1.533, 5.726], [10.231, 0.766, 12.491], [4.477, 6.837, 14.562], [4.858, 4.235, 9.539], [3.613, 2.255, 6.081], [4.949, 7.017, 9.442], [8.446, 9.42, 12.506], [2.105, 9.705, 22.382], [9.111, 8.034, 23.512], [0.372, 5.597, 21.904], [3.706, 9.016, 19.839], [9.108, 2.708, 21.285], [0.306, 0.238, 19.088], [9.121, 4.608, 22.409], [7.288, 5.73, 17.871], [5.586, 7.997, 19.744], [7.362, 6.789, 23.64], [7.772, 4.035, 12.801], [9.35, 7.183, 18.137], [5.609, 1.641, 23.086], [8.822, 4.472, 18.359], [5.722, 9.899, 18.385], [0.128, 1.065, 17.159], [5.572, 1.772, 19.433], [7.4, 1.203, 21.126], [3.852, 0.306, 22.919], [7.353, 0.305, 22.931], [5.609, 8.042, 23.506], [0.933, 2.757, 15.258], [3.841, 3.656, 20.857], [2.31, 1.238, 18.752], [0.643, 3.473, 17.998], [3.864, 9.228, 24.222], [7.598, 1.478, 17.314], [9.112, 1.638, 23.102], [0.184, 5.353, 18.215], [2.001, 2.333, 16.868], [4.082, 0.428, 19.193], [3.872, 5.6, 21.902], [3.943, 6.327, 19.856], [2.111, 1.642, 23.084], [7.236, 9.067, 20.232], [2.1, 7.135, 21.705], [9.24, 2.667, 17.358], [3.743, 1.105, 21.08], [8.502, 3.638, 15.787], [0.344, 8.976, 20.342], [2.102, 2.718, 21.386], [5.622, 4.614, 22.399], [7.366, 3.712, 20.871], [0.351, 0.304, 22.929], [5.602, 7.134, 21.7], [3.861, 6.787, 23.643], [1.837, 9.326, 12.92], [0.357, 9.224, 24.231], [7.605, 6.491, 16.066], [7.352, 0.565, 19.106], [7.351, 9.226, 24.231], [1.672, 8.653, 15.357], [2.121, 4.612, 22.401], [0.362, 6.783, 23.649], [7.34, 6.444, 19.91], [7.377, 5.598, 21.902], [0.386, 3.688, 20.872], [0.184, 5.935, 16.268], [9.006, 9.841, 18.689], [5.611, 9.706, 22.37], [0.292, 7.982, 16.683], [0.383, 6.297, 20.03], [4.007, 5.597, 17.746], [9.012, 8.106, 19.892], [5.64, 2.721, 21.294], [2.108, 8.037, 23.511], [9.45, 9.016, 15.783], [9.186, 1.838, 19.378], [0.526, 1.143, 21.05], [9.114, 7.13, 21.704], [9.105, 9.701, 22.385], [1.983, 7.802, 19.684], [1.267, 9.089, 18.11], [8.681, 0.883, 14.418], [5.392, 8.15, 14.632], [8.062, 6.877, 12.92], [5.756, 7.248, 17.919], [4.883, 2.201, 13.659], [3.122, 3.983, 16.956], [4.605, 3.944, 12.261], [5.725, 4.589, 17.782], [3.48, 8.352, 11.286], [0.513, 0.356, 14.894], [7.026, 8.848, 16.189], [3.389, 5.835, 10.992], [6.036, 0.189, 15.352], [6.832, 2.249, 14.958], [4.231, 0.043, 14.173], [2.05, 4.87, 14.665], [1.992, 6.518, 18.107], [8.958, 5.583, 14.509]]}, "notes_on_the_results": {"known_limit": "Where our DFT code holds a lanthanide's 4f shell in the core, it uses pslibrary's PAW files with an added f projector. That projector was set by agreement with VASP, so a repeat in VASP isn't wholly independent. "}, "run_times": ["melt and quench of 2 cells with the learned potential PET-MAD, 64 runs (163 atoms): 2,033 to 6,012 s each on 4 vCPUs (AMD EPYC, Intel Xeon).", "r²SCAN relaxation in our DFT code, 127 runs (163 atoms): 137 to 803 s each on 16 vCPUs (AMD EPYC, Intel Xeon).", "HSE06 single point in our DFT code, 4 runs (163 atoms): 498 to 912 s each on 16 vCPUs (AMD EPYC, Intel Xeon)."]}